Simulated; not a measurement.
{"title": "GaCl(g) → GaCl*, on InP(111)A-2×2", "sort": "adsorption of a growth species", "process": "epitaxy on InP from the vapour, or its doping, pretreatment or contamination", "equation": "GaCl(g) → GaCl*", "surface": "InP(111)A-2×2: one In vacancy in each 2×2 unit. It is clean. In the equation, * marks a group on the surface.", "molecules": ["gallium monochloride"], "series": [{"series": "adsorption of a growth species, as the face changes (reaction: GaCl(g) → GaCl*; crystal: InP; cover: none)", "what_changes": "the face", "here": "(111)A-2×2"}, {"series": "adsorption of a growth species, as the reaction changes (crystal: InP; face: (111)A-2×2; cover: none)", "what_changes": "the reaction", "here": "GaCl(g) → GaCl*"}, {"series": "adsorption of a growth species, as the crystal changes (reaction: GaCl(g) → GaCl*; face: (111)A-2×2; cover: none)", "what_changes": "the crystal", "here": "InP"}], "method": {"slab": "The slab has 8 atomic layers, and was built at the bulk's r²SCAN+rVV10 lattice constants. Its lowest two layers are held, as is the underside's ending of H on three dangling bonds in four. The top's reconstruction and cover were chosen, and weren't tested against others. For this record DFT relaxed all but the 33 held atoms of the slab's 102 (In₄₅P₄₈H₉), in a periodic cell of 14.42 by 14.42 Å at 60° (1.80 nm²) that is 27.5 Å high.", "dft": "Plane-wave PAW DFT in our DFT code, with a cutoff of 510 eV (around which the plane waves fade out), a 2×2 mesh of k-points shifted from Γ by 0.5 and 0.5 of a step, Gaussian smearing of 0.02 eV and a dipole correction. Each gas is one molecule in a box, at the same cutoff. Structures were converged on r²SCAN+rVV10's own forces, to 0.03 eV/Å unless a doubt says otherwise, by our optimiser, in which a learned potential only chooses the next point. Each energy is then a single point with a search for lower electronic states, magnetic ones included. The values in HSE06-D3(BJ), rev-vdW-DF2, RPBE and ωB97M-V are such single points on r²SCAN+rVV10's structures, and not those methods' own minima or saddles. RPBE has no dispersion term, so can put a state that dispersion binds, as it does a large adsorbed molecule, far too high.", "search": "Where a state's sites or forms were searched, that was done with the potential PET-MAD (PET-MAD-S 1.6, learned from r²SCAN without spin), with D3(BJ) added. DFT relaxed the lowest few, and its lowest is given, passing over any that were seen to have split or swapped atoms. A lower form may exist."}, "known_errors": ["This sort of step hasn't been checked against measurements. Where 17 of our saddles' energies from the gas were set against experiments, mostly for small molecules on silicon and metals, r²SCAN+rVV10 was off by 0.38 eV on average (70% of their mean size), and too low in 16. On the same structures the error was 0.30 eV (55%) in rev-vdW-DF2, 0.28 eV (51%) in RPBE.", "On our structures, mostly of non-metals, VASP's single points repeated 133 of r²SCAN+rVV10's barriers to 0.008 eV on average (1% of their mean size), and 159 reaction energies to 0.012 eV (1%). A finer k-mesh moved such values by under 0.01 eV on average (under 1%), and by 0.17 eV at most.", "Energies are electronic ones, extrapolated to no smearing, with no zero-point, thermal or entropy terms and no spin–orbit coupling. They hold for this slab and coverage, and the slab's size wasn't varied for this case."], "values": [{"quantity": "adsorption energy", "definition": "The energy with the molecule in the lowest place that was found, less that of the surface and the molecule apart, so it's negative where it binds. No path from the gas was calculated.", "eV": {"r²SCAN+rVV10": -1.5, "HSE06-D3(BJ)": -1.58, "rev-vdW-DF2": -1.13, "RPBE": -0.7}, "agreement": "The slab's 3 methods with dispersion agree on the sign, and span 0.45 eV, or 30% of r²SCAN+rVV10's value. RPBE, without dispersion, has the same sign as r²SCAN+rVV10."}], "states": {"about": "All of these are r²SCAN+rVV10's, unless a key names another method. An atom's number is its place in the cell, and a bonded neighbour is any atom within about 1.3 times the sum of the covalent radii, which at a saddle can be a mere contact. A slab's gap and edges are those of the whole thin slab at its k-points, surface states and underside included, so they aren't the material's own. Those points omit Γ, so they can overstate even the slab's gap, and serve only to compare states. Where a molecule has no bound empty level, its LUMO is a state of its box. The dipole is the whole cell's, and is positive where its positive end is on top.", "each": [{"state": "the surface", "formula": "In₄₅P₄₈H₉", "forms_relaxed_by_dft": 1, "gap_eV": {"r²SCAN+rVV10": 1.5, "HSE06-D3(BJ)": 1.88}, "band_edges_from_the_vacuum_eV": {"r²SCAN+rVV10": {"highest_filled": -4.51, "lowest_empty": -3.01}, "HSE06-D3(BJ)": {"highest_filled": -4.69, "lowest_empty": -2.81}}, "dipole_e_Å": 0.15}, {"state": "GaCl in the gas", "formula": "GaCl", "bonded_neighbours_Å": {"Ga1": "Cl2 2.20", "Cl2": "Ga1 2.20"}, "bader_charges_e": {"Ga1": 0.65, "Cl2": -0.65}, "homo_lumo_gap_eV": {"r²SCAN+rVV10": 4.64, "HSE06-D3(BJ)": 5.15}}, {"state": "GaCl on the surface", "formula": "GaIn₄₅P₄₈H₉Cl", "forms_relaxed_by_dft": 1, "bonded_neighbours_Å": {"Ga103": "Cl104 2.20, P13 2.34, P21 2.40, P11 2.42", "Cl104": "Ga103 2.20"}, "bader_charges_e": {"Ga103": 1.12, "Cl104": -0.65}, "gap_eV": {"r²SCAN+rVV10": 1.01, "HSE06-D3(BJ)": 1.29}, "band_edges_from_the_vacuum_eV": {"r²SCAN+rVV10": {"highest_filled": -4.51, "lowest_empty": -3.5}, "HSE06-D3(BJ)": {"highest_filled": -4.6, "lowest_empty": -3.3}}, "dipole_e_Å": -0.35, "positions_Å": "P11 7.36 0.05 17.61; P13 10.63 2.11 17.67; P21 10.75 -1.92 17.56; Ga103 9.68 0.08 18.32; Cl104 9.63 -0.13 20.51"}]}, "run_times": ["relaxations with the learned potential PET-MAD and D3(BJ) (104 atoms): 156 s on 8 vCPUs (AMD EPYC).", "r²SCAN+rVV10 relaxation in our DFT code, with the learned potential PET-MAD choosing the steps, 2 runs (102 to 104 atoms): 282 to 541 s each on 16 vCPUs (AMD EPYC, Intel Xeon).", "r²SCAN+rVV10 single point in our DFT code, with a search for lower electronic states, 2 runs (102 to 104 atoms): 218 to 477 s each on 16 vCPUs (Intel Xeon).", "rev-vdW-DF2 single point in our DFT code, with a search for lower electronic states, 2 runs (102 to 104 atoms): 242 to 330 s each on 16 vCPUs (Intel Xeon).", "RPBE single point in our DFT code, with a search for lower electronic states, 2 runs (102 to 104 atoms): 179 to 186 s each on 16 vCPUs (AMD EPYC, Intel Xeon).", "HSE06-D3(BJ) single point in our DFT code, with a search for lower electronic states, 2 runs (102 to 104 atoms): 1,907 to 2,253 s each on 16 vCPUs (Intel Xeon).", "a run of our DFT code that needed more memory (102 atoms): 1,858 s on 16 vCPUs (Intel Xeon).", "ωB97M-V single point in our DFT code, with a search for lower electronic states (102 atoms): 92 s on one H100.", "r²SCAN+rVV10 relaxation of a molecule in our DFT code, with the learned potential PET-MAD choosing the steps (2 atoms): 15 s on 8 vCPUs (AMD EPYC).", "r²SCAN+rVV10 single point of a molecule in our DFT code, with a search for lower electronic states (2 atoms): 13 s on 8 vCPUs (AMD EPYC).", "rev-vdW-DF2 single point of a molecule in our DFT code, with a search for lower electronic states (2 atoms): 8 s on 8 vCPUs (AMD EPYC).", "RPBE single point of a molecule in our DFT code, with a search for lower electronic states (2 atoms): 5 s on 8 vCPUs (AMD EPYC).", "HSE06-D3(BJ) single point of a molecule in our DFT code, with a search for lower electronic states (2 atoms): 11 s on 8 vCPUs (AMD EPYC).", "ωB97M-V single point of a molecule in our DFT code, with a search for lower electronic states (2 atoms): 25 s on 8 vCPUs (AMD EPYC)."]}